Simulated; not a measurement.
{"formula": "Ba2SrWO6", "space_group": "C2/m", "property": "point defect", "of": {"defect": "Nb on W's site"}, "method": {"name": "r²SCAN supercell at one k-point, searched from several starting structures in PBEsol, relaxed in VASP, given its energies by single points in our DFT code, corrected for its size, and set against HSE06's band edges", "program": "VASP 6.6.1 for the supercells' structures, with our DFT code for their energies, our DFT code for the band edges and the permittivity, and pydefect 0.10.1 for the correction", "known_error": "Twenty-four acceptors' levels were 0.26 eV from measured ones on average, and mostly too deep; formation energies were 0.5 eV off for Schottky and Frenkel pairs, nearly all in halides, and a like calculation of neutral oxygen vacancies was 0.8 eV off. All those tests but the oxygen vacancies' had VASP's energies for the supercells, and not our DFT code's. The cells weren't relaxed again in our DFT code, which would usually change the energies only slightly."}, "notes": ["Charges from +1 to −1 were calculated, in a supercell of 60 atoms whose images lie 10.4 Å apart. There, at one mean-value k-point, away from Γ, VASP relaxed ten defect structures with PBEsol, and then, with r²SCAN, the best at each charge that the defect held. A relaxation stops, often at its first step in the second functional, once it is predicted to gain under 4 meV more in the first or 8 meV in the second, and that gain is counted. One that runs out of steps may have up to 50 meV left. The size correction (after Kumagai and Oba) uses a static permittivity of 19 to 31 by axis.", "Where Nb has a partly filled d or f shell, its levels are less sure, since r²SCAN misplaces such a shell.", "This Nb has no valence electron left to give once the defect's charge is −1, so at +1 the further holes are on the host's atoms. Only the nearest neighbours are listed, so longer bonds may be left out. In such a compound of W, HSE06's gap may be too wide as well as too narrow, and the levels' depths err with it. The edges' error also passes into the formation energies of charged states, and of those with a shallow or localised carrier.", "The remaining notes are on the crystal's structure and ground state.", "In a wide-gap oxide of Ti, V, Nb, Ta, Mo or W, the gap in r²SCAN is typically 0 to 15% below the measured edge of absorption, by our tests."], "caution": "Some of these results are doubtful; see the notes after them.", "values": {"host_band_gap_eV": 4.3, "stable_charges": [-1], "further_charges_may_be_stable": true, "transition_levels": [], "formation_energy_with_fermi_level_at_valence_band_top_eV": {"-1": 2.06}, "formation_energy_with_fermi_level_in_mid_gap_eV": -0.09, "growth_for_these_energies": {"favours_the_defect": "most", "chemical_potentials_from_elements_at_0_K_eV": {"Nb": -9.81, "W": -9.56}, "in_equilibrium_with": ["O₂ gas at 1000 K and 1 bar", "solid SrO from the Materials Project", "solid Ba₆Nb₂O₁₁ (structure by analogy)", "solid Ba₃SrNb₂O₉ from the Materials Project"]}}, "structure": {"cell": {"a": 10.444, "b": 6.036, "c": 6.138, "beta": 125.03}, "sites": [["Ba", "4i", 0.2477, 0, 0.7409], ["Sr", "2a", 0, 0, 0], ["W", "2d", 0, 0.5, 0.5], ["O", "4i", 0.2815, 0, 0.2089], ["O", "8j", 0.0404, 0.2749, 0.3233]], "relaxed_in": "r²SCAN", "starting_structure": "a calculated one from the Materials Project"}, "ground_state": {"method": "r²SCAN", "program": "our DFT code", "energy_above_hull_meV_per_atom": 0, "magnetic_order": "none"}, "notes_on_the_results": {"notes": ["Aligned by the mean electrostatic potential, HSE06's valence-band top lies 0.72 eV below r²SCAN's, and its conduction-band bottom 0.35 eV above r²SCAN's, whose gap is 3.23 eV with the supercell's settings. These values leave out spin–orbit coupling, which narrows the ground state's gap by 0.02 eV. Unless it is said below, a deep level stays put while those edges move, so its depth changes by that edge's shift.", "The formation energies and levels are from single points in our DFT code with r²SCAN, at the same k-point, on the structures that VASP relaxed: the perfect cell's and the defect's at charges of +1, 0 and −1. The elements' energies are our DFT code's too, as the chemical potentials are. The structures, the spins, the orbitals that decide which states count and the relaxation that follows a capture are VASP's. So are r²SCAN's own gap and band edges above.", "At a charge of −1, it has 6 O at 2.01 Å, where W had 6 O at 1.93 Å. At a charge of +1, it has 6 O at 1.89 to 2.21 Å, where W had 6 O at 1.93 Å, and one O atom has moved 1.0 Å off its site, and two O have formed a bond of 1.50 Å.", "The following capture's numbers are only for information, and aren't settled, since the energy of one of its two charges isn't. At a charge of 0 the defect can capture an electron from the conduction-band bottom, which frees 3.29 eV. The atoms then move, by 5.1 amu^½ Å in mass-weighted distance, and give 1.53 eV to phonons, so the emission peaks at 1.76 eV. Of that relaxation, 0.39 eV is the correction for the cell's size, mostly for the ions' polarisation beyond it. The motion and its forces are only those within the cell. By the forces that set off that motion, the phonons' mean energy is 47 meV, and so the Huang–Rhys factor is 33. That makes the band 0.63 eV wide at half its height in the cold, and 0.74 eV at 300 K. The two states' parabolas cross 0.51 eV up, which is the classical barrier to capture without light. Any error in HSE06's gap passes into these energies. This capture is at the level (0/−1), 1.01 eV above the valence-band top and 3.29 eV below the conduction-band bottom. That isn't among the levels above, since the state at a charge of 0 misses being stable by 0.17 eV where it comes nearest. In that state, with one unpaired electron and 88% of the atoms' spin on two O, it has 6 O at 1.93 to 2.10 Å, where W had 6 O at 1.93 Å.", "At a charge of +1, but for the move of the valence-band top to HSE06's, holes are bound hardly more deeply than in the perfect crystal, if at all, and may lie on the host. So that charge isn't counted. Whether a charge more positive than −1 is stable isn't known, since that turns on an energy that this method can't give.", "These numbers aren't settled, and are only for information. With the Fermi level at the valence-band top, the formation energy came out at −0.30 eV at a charge of +1 and 1.05 eV at 0. Counted from the valence-band top, the runs put the level (+1/−1) at 1.18 eV.", "O₂ is taken as no richer than at 1000 K and 1 bar, and all else is at 0 K. With the Fermi level less than 2.24 eV below the conduction-band bottom its energy is below zero, so it would form until it had pushed the Fermi level back."]}, "run_times": {"this_property": ["Our DFT code, r²SCAN single point (10 atoms, 4×4×4 k-mesh): 9 s on 4 vCPUs (AMD EPYC).", "Our DFT code, HSE06 single point with band energies (10 atoms, 3×3×3 k-mesh, bands at 5 k-points): 32 s on 16 vCPUs (AMD EPYC).", "Our DFT code, r²SCAN single point with band energies (10 atoms, 5×5×5 k-mesh, bands at 4 k-points): 13 s on 4 vCPUs (AMD EPYC).", "Our DFT code, r²SCAN DFPT Γ-point phonons, permittivity and Born charges with their ground state (10 atoms, 4×4×4 k-mesh, further k-points of its own for the field's response): 24 s on 16 vCPUs (AMD EPYC).", "pydefect, finite-size charge corrections, 11 runs: 2 s each on 4 vCPUs (Intel Xeon), summing to 22 s.", "Our DFT code, r²SCAN single point, 4 runs (60 atoms, 1 k-point): from 23 s (charged cell) to 47 s on 4 vCPUs (Intel Xeon), summing to 2.5 min.", "Its runs, timed or not, include those on the perfect crystal, and any on an element, but not those behind its hull of competing phases."]}}